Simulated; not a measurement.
{"formula": "Sr2BiCoO6", "space_group": "I4/m", "property": "lattice thermal conductivity", "of": {"temperature_K": 300}, "method": {"name": "harmonic phonons by finite displacements in r²SCAN+U", "program": "Our DFT code for the forces and phonopy 4.13 for the interpolation, with our own scripts for the force constants and sums", "known_error": "In our tests of r²SCAN, 11 of 136 crystals with a measured structure had an imaginary mode, and in 7 crystals whose lowest mode was at 20i to 73i cm⁻¹, VASP's lay within 9 cm⁻¹ of it."}, "notes": ["The vibrations are calculated without spin–orbit coupling, which can shift them with such heavy atoms.", "The remaining notes are on the crystal's structure and ground state.", "In our tests on oxides, the gap in r²SCAN with a U missed measured ones by 0.5 eV on average, and was about as often too wide as too narrow.", "r²SCAN+U can choose the wrong magnetic order, or give one to a crystal that really has none."], "caution": "Some of these results are doubtful; see the notes after them.", "values": {"conductivity_W_per_m_K": null}, "structure": {"cell": {"a": 5.724, "c": 8.042}, "sites": [["Sr", "4d", 0, 0.5, 0.25], ["Bi", "2a", 0, 0, 0], ["Co", "2b", 0, 0, 0.5], ["O", "4e", 0, 0, 0.2642], ["O", "8h", 0.2008, 0.3026, 0]], "relaxed_in": "r²SCAN+U (U = 2.3 eV on Co)", "starting_structure": "a calculated one from the Alexandria database"}, "ground_state": {"method": "r²SCAN+U", "program": "our DFT code", "energy_above_hull_meV_per_atom": 36, "magnetic_order": "antiferromagnetic"}, "notes_on_the_results": {"notes": ["No conductivity was calculated, since the Boltzmann equation needs every phonon to be real.", "There are imaginary modes at 2 of the 4 wavevectors that were calculated. The lowest calculated mode is 66i cm⁻¹ at Γ. It has 86% of its kinetic energy on O and 14% on Sr. O moves furthest. So the crystal would distort at 0 K, unless zero-point motion prevents it. Heat can make such a structure stable, which harmonic phonons can't show."]}, "run_times": {"this_property": ["Our DFT code, r²SCAN+U single point, 46 runs (spin-polarised): from 11 s (20 atoms, 108 k-points) to 65 s (40 atoms, 54 k-points) on 16 vCPUs (AMD EPYC), summing to 32 min.", "Our DFT code, PBEsol+U single point, 5 runs (20 atoms, spin-polarised): from 8 s (36 k-points, light settings) to 24 s (150 k-points) on 4 vCPUs (AMD EPYC), summing to 65 s.", "Our DFT code, PBEsol+U single point (20 atoms, 256 k-points, spin-polarised): 12 s on 16 vCPUs (AMD EPYC).", "Our DFT code, PBEsol+U search for the lowest filling of the orbitals, 2 runs (20 atoms, 18 k-points, spin-polarised, light settings): 4 to 29 s each on 4 vCPUs (AMD EPYC).", "Our DFT code, PBEsol+U relaxation (20 atoms, 72 k-points, spin-polarised, 6 steps): 12 s on 16 vCPUs (AMD EPYC).", "Our DFT code, PBEsol+U single point with band energies, 2 runs (20 atoms, 150 k-points, spin-polarised): 9 s (bands at 11 k-points) and 23 s (bands at 99 k-points) on 16 vCPUs (AMD EPYC).", "Our DFT code, PBEsol+U DFPT permittivity and Born charges with their ground state (20 atoms, 150 k-points, further k-points of its own for the field's response, spin-polarised): 90 s on 16 vCPUs (AMD EPYC).", "phonopy, phonon spectrum and thermal properties from given force constants (10 atoms): 5 s on 4 vCPUs (AMD EPYC).", "phonopy, phonon density of states from given force constants (10 atoms): 4 s on 4 vCPUs (AMD EPYC).", "Together these used 9.3 vCPU-hours."]}}